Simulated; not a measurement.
{"formula": "Lu2Sn2O7", "space_group": "Fd-3m", "property": "point defect", "of": {"defect": "Cl on O's site", "site": ["O", "8a", 0.125, 0.125, 0.125]}, "method": {"name": "HSE06 supercell at one k-point, with the atoms held where r²SCAN left them after a search in PBEsol, and corrected for its size", "program": "VASP 6.6.1, with our DFT code for the band gap and the permittivities, and pydefect 0.10.1 for the correction", "known_error": "Twenty donors' levels were 0.13 eV from measured ones on average, but the eight deeper than 0.1 eV were 0.3 off and the worst 1.2."}, "notes": ["Only the nearest neighbours are listed, so longer bonds may be left out.", "The remaining notes are on the crystal's structure and ground state.", "The gap in r²SCAN is typically 20 to 30% too narrow, by our tests."], "caution": "Some of these results are doubtful; see the notes after them.", "structure": {"origin_choice": 2, "cell": {"a": 10.3}, "sites": [["Lu", "16c", 0, 0, 0], ["Sn", "16d", 0.5, 0.5, 0.5], ["O", "8a", 0.125, 0.125, 0.125], ["O", "48f", 0.4098, 0.125, 0.125]], "relaxed_in": "r²SCAN", "starting_structure": "a calculated one from the Materials Project"}, "values": {"host_band_gap_eV": 4.42, "stable_charges": [1, -1], "transition_levels": [{"charges": "+1/-1", "above_valence_band_eV": 4.25, "below_conduction_band_eV": 0.17}]}, "ground_state": {"method": "r²SCAN", "program": "our DFT code", "energy_above_hull_meV_per_atom": 0, "magnetic_order": "none"}, "notes_on_the_results": {"notes": ["Charges from +1 to −1 were calculated, in a supercell of 88 atoms whose images lie 10.3 Å apart. There, at one mean-value k-point, away from Γ, VASP relaxed eleven defect structures with PBEsol, and then, with r²SCAN, the best at each charge that the defect held. A relaxation stops, often at its first step in the second functional, once it is predicted to gain under 4 meV more in the first or 8 meV in the second, and that gain is counted. One that runs out of steps may have up to 50 meV left. The size correction (after Kumagai and Oba) uses a static permittivity of 21. Of two sites it is on the one that is lowest at a charge of +1, by 0.01 eV in PBEsol. Its other charges were started only there, and on another site its levels may differ.", "VASP then ran HSE06 on four of the defect's structures and on the perfect cell, with the atoms held. Those are the states that were stable in r²SCAN or might become so, and the hybrid hasn't tested any other charge. The valence-band top is the perfect cell's highest level, moved by r²SCAN's step from its k-point to the true top, and the gap of 4.4 eV is HSE06's by our DFT code. These values leave out spin–orbit coupling, which narrows the ground state's gap by 0.02 eV.", "As the Fermi level rises through the gap, the defect's charge goes from +1 to −1. (+1/−1) lies 4.25 eV above the valence-band top and 0.17 eV below the conduction-band bottom. It takes more than one electron at once (negative U), and there the charge 0 lies 0.16 eV higher by a hydrogen-like estimate.", "Counting from the valence-band top, the study from r²SCAN's energies, in the same gap, has (+1/−1) at 4.19 eV.", "At a charge of +1, it has 4 Lu at 2.50 Å and 6 O at 2.97 Å, where O had 4 Lu at 2.23 Å and 6 O at 2.93 Å. At a charge of −1, it has 4 Lu at 2.49 to 2.54 Å and 2 O at 2.91 to 3.02 Å, where O had 4 Lu at 2.23 Å and 2 O at 2.93 Å.", "At a charge of −1 the extra electrons spread widely from each of the search's usual starting structures that settled in PBEsol, whose conduction band lies too low. So three distorted starting structures were relaxed again at a k-point where that band lies 1.01 eV higher. The lowest structure that kept those electrons localised was relaxed in r²SCAN at the usual k-point, and kept them there too.", "HSE06 often makes so wide a gap too narrow, by a few tenths of an eV or, in the widest, by over 2 eV, so levels may lie further from one edge or both than is given, and one just inside the true gap may be missed."]}, "run_times": {"this_property": ["Our DFT code, r²SCAN single point (22 atoms, 4×4×4 k-mesh): 11 s on 4 vCPUs (AMD EPYC).", "Our DFT code, HSE06 single point (22 atoms, 3×3×3 k-mesh): 21 s on 16 vCPUs (AMD EPYC).", "Our DFT code, r²SCAN single point with band energies (22 atoms, 4×4×4 k-mesh, bands at 4 k-points): 11 s on 4 vCPUs (AMD EPYC).", "Our DFT code, r²SCAN DFPT Γ-point phonons, permittivity and Born charges with their ground state (22 atoms, 4×4×4 k-mesh, further k-points of its own for the field's response): 65 s on 16 vCPUs (AMD EPYC).", "pydefect, finite-size charge corrections, 16 runs: 2 to 5 s each on 4 vCPUs, summing to 42 s.", "Its runs, timed or not, include those on the perfect crystal, and the semilocal search for the defect's structures."]}}